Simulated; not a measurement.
{"formula": "GaV4S8", "space_group": "F-43m", "property": "the elastic constants, and the bulk, shear and Young's moduli", "method": {"name": "small strains, starting from the crystal as relaxed in PBE", "program": "our DFT code", "run_in": "PBE", "as_run": ["Our DFT code strained the relaxed crystal, in PBE."], "in_general": "The cell is strained slightly along each independent direction, its atoms are relaxed, and the elastic constants are read from the stresses, in the ground state's own method and magnetic order. The moduli are Hill's means for a dense polycrystal at 0 K. They say how a perfect crystal gives at first, and nothing of when it yields or breaks. Our DFT code, VASP or ABINIT gives the forces and stresses, and our own scripts fit the constants to them. Outside our DFT code they also relax the atoms, and they correct VASP's stress for its cutoff.", "caveats": ["The ground state's runs didn't search the filling of the open d or f shell, so a state of lower energy, perhaps with a gap, may have been missed."]}, "notes": ["Our DFT code strained the relaxed crystal, in PBE."], "structure": {"cell": {"a": 9.729}, "sites": [["Ga", "4a", 0, 0, 0], ["V", "16e", 0.394, 0.394, 0.394], ["S", "16e", 0.1367, 0.1367, 0.1367], ["S", "16e", 0.6286, 0.6286, 0.6286]], "relaxed_in": "PBE", "starting_structure": "a measured one from the Crystallography Open Database"}, "values": {"bulk_modulus_in_GPa": 74, "shear_modulus_in_GPa": 46, "Young's_modulus_in_GPa": 114}, "notes_on_the_results": {"notes": ["Elastic constants in GPa (atoms relaxed under strains of about 2%): C₁₁ = 124, C₁₂ = 49.4, C₄₄ = 52.4.", "A polycrystal, by Hill's mean: bulk modulus 74.3 GPa, shear modulus 45.8 GPa, Young's modulus 114 GPa, Poisson's ratio 0.24."]}, "run_times": {"this_calculation": ["Our DFT code, PBE relaxation in a fixed cell for the elastic constants, 3 runs (13 atoms, 10×10×10 k-mesh, spin-polarised): from 43 s (3 steps) to 6.1 min (6 steps) on 16 vCPUs (Intel Xeon), summing to 12 min."]}}